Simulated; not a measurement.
{"formula": "Mg2Zn3SeS4", "space_group": "I-4m2", "property": "elastic stiffness", "method": {"name": "r²SCAN, from the stresses under strains of about 1% with the atoms relaxed, at 0 K", "program": "dft", "known_error": "In our tests of r²SCAN on semiconductors and insulators without moments, the bulk modulus was typically 6% from the measured one (167 crystals), and the shear modulus 4%, mostly too high (57)."}, "notes": ["The constants are the independent ones, in Voigt's notation, with x along a and y in the plane of a and b.", "The first three moduli are a polycrystal's, as Hill's means of Reuss's and Voigt's bounds, and they give the sound speeds and the Debye temperature. The hydrostatic bulk modulus is a single crystal's, in the limit of zero pressure. The minimum conductivity is Cahill's estimate of what vibrations alone would carry in the same solid fully disordered, at high temperature, and isn't the crystal's.", "An elastically stable crystal can still have unstable vibrations.", "The remaining notes are on the crystal's structure and ground state.", "The gap in r²SCAN is typically 20 to 30% too narrow, by our tests."], "structure": {"cell": {"a": 3.917, "c": 27.898}, "sites": [["Mg", "4e", 0, 0, 0.1925], ["Zn", "2a", 0, 0, 0], ["Zn", "4e", 0, 0, 0.4066], ["Se", "2c", 0, 0.5, 0.25], ["S", "4f", 0, 0.5, 0.0467], ["S", "4f", 0, 0.5, 0.6403]], "relaxed_in": "r²SCAN", "starting_structure": "a calculated one, made by putting other elements into a structure from the Materials Project or the Crystallography Open Database and relaxing it with the learned potential PET-OMat"}, "values": {"bulk_modulus_GPa": 67.5, "shear_modulus_GPa": 26.7, "young_modulus_GPa": 70.8, "poisson_ratio": 0.33, "elastically_stable": true, "elastic_constants_GPa": {"C11": 114, "C12": 31.0, "C13": 56.2, "C33": 92.2, "C44": 34.4, "C66": 15.9}, "density_g_per_cm3": 3.51, "hydrostatic_bulk_modulus_GPa": 67.5, "bulk_modulus_bounds_GPa": [67.5, 67.5], "shear_modulus_bounds_GPa": [24.7, 28.8], "universal_anisotropy_index": 0.82, "bulk_over_shear_modulus": 2.52, "young_moduli_along_x_y_z_GPa": [79.8, 79.8, 48.7], "linear_compressibilities_along_x_y_z_per_TPa": [5.09, 5.09, 4.64], "longitudinal_sound_speed_km_per_s": 5.42, "transverse_sound_speed_km_per_s": 2.76, "mean_sound_speed_km_per_s": 3.09, "debye_temperature_K": 332, "minimum_lattice_thermal_conductivity_W_per_m_K": 0.79}, "ground_state": {"method": "r²SCAN", "program": "dft", "energy_above_hull_meV_per_atom": 41, "magnetic_order": "none"}, "run_times": {"this_property": ["r²SCAN relaxation in a fixed cell for the elastic constants, 4 runs (10 atoms, 128 k-points): from 11 s (2 steps) to 17 s (5 steps) on 16 vCPUs (AMD EPYC), summing to 57 s.", "r²SCAN relaxation in a fixed cell for the elastic constants (10 atoms, 128 k-points, 3 steps): 17 s on 4 vCPUs (AMD EPYC).", "Together these used 16 vCPU-minutes."]}}